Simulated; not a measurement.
{"formula": "SrGd2O4", "space_group": "Pnma", "property": "refractive index and optical absorption", "method": {"name": "r²SCAN by independent particles, moved to HSE06's gap, without excitons, local fields, phonons or spin–orbit coupling", "program": "dft", "known_error": "We have no test on magnets, and in our tests on 54 other crystals with direct gaps over 1.2 eV, it missed the refractive index measured below the gap by 3% on average."}, "notes": ["In a magnet one shift for all transitions is crude, and those within an ion's own shell, which colour many such crystals, are missing. r²SCAN misplaces the f levels of Gd, so the transitions from or to them are unreliable.", "The remaining notes are on the crystal's structure and ground state.", "The gap in r²SCAN is typically 20 to 30% too narrow, by our tests.", "r²SCAN can choose the wrong magnetic order, or give one to a crystal that really has none."], "structure": {"cell": {"a": 10.131, "b": 3.47, "c": 12.054}, "sites": [["Sr", "4c", 0.2508, 0.25, 0.1487], ["Gd", "4c", 0.4176, 0.25, 0.3888], ["Gd", "4c", 0.4255, 0.25, 0.8875], ["O", "4c", 0.009, 0.25, 0.2841], ["O", "4c", 0.1302, 0.25, 0.5185], ["O", "4c", 0.2146, 0.25, 0.8195], ["O", "4c", 0.4273, 0.25, 0.5794]], "relaxed_in": "r²SCAN", "starting_structure": "a measured one from the Crystallography Open Database"}, "values": {"refractive_index_at_long_wavelengths": 1.97, "electronic_permittivity": 3.89, "refractive_index_at_589_nm": 2.01, "refractive_index_at_589_nm_by_polarisation": {"along a": 1.98, "along b": 2.03, "along c": 2.01}, "birefringence_at_long_wavelengths": 0.039, "birefringence_at_589_nm": 0.042, "abbe_number": 40, "onset_of_direct_absorption_at_1_per_μm_eV": 5.28, "onset_above_band_gap_eV": 0.21, "onset_of_direct_absorption_at_10_per_μm_eV": 5.87, "direct_absorption_at_589_nm_per_μm": 0, "efficiency_of_an_ideal_solar_cell_0.5_μm_thick_by_direct_absorption_percent": 0.0}, "ground_state": {"method": "r²SCAN", "program": "dft", "energy_above_hull_meV_per_atom": 0, "magnetic_order": "antiferromagnetic"}, "notes_on_the_results": {"notes": ["Every transition is moved up by 1.09 eV, which makes the least direct gap 5.07 eV, as in HSE06. That is also its band gap.", "The transition across r²SCAN's least direct gap, at Γ, is weak: its Kane energy 2|p|²/m is 0.05 eV, as a mean over polarisations (0.00 along a, 0.00 along b and 0.14 along c). That is summed over the 2 transitions within about 0.03 eV of the lowest. The first transition at that point whose mean Kane energy is 1 eV or more lies 0.67 eV higher.", "The polarisations' onsets lie close together: their spread, from where one reaches 1 per μm to where all do, is 0.06 eV.", "Up to 12 eV, the mean ε₂, smoothed, has a peak of 4.9 at 10.9 eV.", "The onsets share the error of HSE06's gap. In our tests on crystals other than halides to which it gave 4 to 6 eV, HSE06 missed 14 measured band gaps by 0.4 eV on average, nearly always too narrow, and 28 edges of absorption by as much, either way."]}, "run_times": {"this_property": ["HSE06 single point with band energies (28 atoms, 12 k-points, bands at 1 k-point, spin-polarised): 7.3 min on 16 vCPUs (AMD EPYC).", "r²SCAN single point with independent-particle optics, 2 runs (28 atoms, 108 k-points, spin-polarised): 3.0 min (1 k-point for the optics, 166 empty bands) and 45 min (205 empty bands) on 16 vCPUs (AMD EPYC).", "Together these used 15 vCPU-hours."]}}